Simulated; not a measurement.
{"material": "HfO2 with Na on 6.25% of the cation sites and compensating vacancies on 4.69% of the O sites, stress-free", "wanted": "its permittivity, stiffness and piezoelectric constants", "series": ["Fluorite oxides with 2 Na on cation sites and 3 anion vacancies, in a cell of 32 formula units, stress-free: the host changes", "HfO2 with 2 X on cation sites and 3 anion vacancies, in a cell of 32 formula units, stress-free: the element X changes"], "method": "Plane-wave PAW DFT in our DFT code, at 0 K, in a neutral periodic cell of 32 formula units, Hf30Na2O61, with a smooth cutoff centred at 570 eV (510 in HSE06). Structures were searched with the learned potential PET-MAD, and relaxed on the forces of r²SCAN+rVV10. The cations are in one fixed quasi-random arrangement. Vacancies and guest anions are on the lowest sites that a search of each stress-free phase found. The search for the tetragonal phase leans against forms in which Hf and Zr lose their eighth bond, so such a form can lie lower. The cell's edges are relaxed and its angles held, but for the monoclinic one. Values in r²SCAN, PBEsol, LDA and HSE06 are each relaxed again in that functional, on its own lattice. Gaps are between the last filled and the first empty level on four k-points that include Γ, after a search for lower electronic states. Optical permittivities and Born charges are by perturbation theory, on k-points that our DFT code refines. The ions' harmonic response, the stiffness and the Berry phases are by finite differences on the k-point (¼, ¼, ¼), and in HSE06 on those four points.", "definitions": "Permittivities are relative and at fixed strain, stiffnesses are at fixed field, and piezoelectric constants are the proper ones. All are those of one domain, with no part from moving walls, hopping defects or a change of phase. Axes 1, 2 and 3 are x, y and z, which lie along or near each cell's a, b and c. In the polar phase a is the long axis, and c points along the polarisation as counted from the fluorite structure. The tetragonal phase has a cell like the fluorite's, and its fourfold axis is that of its largest shift, which is usually a. d33f is along c, with the plane across it clamped. A mean is a third of the trace. The effective polar frequency is that at which one vibration with all the Born charges' strength would give the ions' part of the permittivity. The shifts are means along axis 3, for a field or a strain along it, and linearity is tested only there. Coordinations are Hoppe's effective ones.", "known_errors": ["Mean errors of r²SCAN+rVV10 against measurements at room temperature, with marks that were set beforehand: monoclinic and polar fluorites' static permittivity, 17% on 4 values (mark 25%); bulk yttria-stabilised zirconia's static permittivity, 21% on 4 values (mark 20%) and 44% on 1 change with doping, which misses; doped tetragonal and cubic films' static permittivity, 41% on 6 values (mark 25%), which misses; yttria-stabilised zirconia's optical permittivity, 9% on 1 value (mark 10%).", "For HfO2 and its alloys alone, the sizes were off by these amounts: static permittivity −31 to +145% (8 values).", "For ZrO2 and its alloys alone, the sizes were off by these amounts: static permittivity −11 to +27% (6 values); optical permittivity +9% (1 value).", "Laboratories differ by up to about half on these permittivities. Stiffnesses, piezoelectric constants, strained films and uncompensated vacancies weren't checked against measurements.", "Against denser k-meshes, in one or two doped cells, the semilocal permittivities, stiffnesses and e33 moved by 0.2% at most, and the shears' e by under 2%, but the one k-point splits tetragonal HfO2's two equal principal values by up to 6%.", "In 16 polar cells VASP, along our DFT code's patterns of shifts, differed on average by 2.9% in the ions' part of ε33, 3.7% in e33 and 0.6% in C33.", "In 3 doped hafnias, the standard deviation between two or three quasi-random arrangements was 0 to 2% in the monoclinic phase's mean static permittivity, 1 to 5% in the polar one's, 18 to 39% in the tetragonal one's and 7 to 43% in e33.", "In 5 doped zirconias, the standard deviation between two or three quasi-random arrangements was 0 to 1% in the monoclinic phase's mean static permittivity, 1 to 10% in the polar one's, 2 to 7% in the tetragonal one's and 3 to 32% in e33."], "doubts": ["Some of these results are doubtful; see the notes after them."], "phases": {"polar orthorhombic (Pca2₁)": {"mean_static_permittivity": {"r²SCAN+rVV10": 24.1, "r²SCAN": 24.2, "PBEsol": 25.0, "LDA": 27.5, "HSE06": 23.6}, "static_permittivity_11_22_33": {"r²SCAN+rVV10": [19.4, 22.8, 30.1], "r²SCAN": [20.4, 23.4, 29.0], "PBEsol": [20.8, 24.5, 29.9], "LDA": [19.7, 23.9, 38.9], "HSE06": [19.5, 22.6, 28.7]}, "mean_optical_permittivity": {"r²SCAN+rVV10": 4.54, "r²SCAN": 4.52, "PBEsol": 4.92, "LDA": 4.95, "HSE06": 4.24}, "e33_C_per_m2": {"r²SCAN+rVV10": 0.06, "r²SCAN": -0.07, "PBEsol": -0.06, "LDA": 0.74, "HSE06": 0.0}, "e31_C_per_m2": {"r²SCAN+rVV10": 1.02, "r²SCAN": 0.6, "PBEsol": 0.68, "LDA": 3.11, "HSE06": 0.52}, "e32_C_per_m2": {"r²SCAN+rVV10": -1.0, "r²SCAN": -1.09, "PBEsol": -0.98, "LDA": -0.79, "HSE06": -1.01}, "e15_C_per_m2": {"r²SCAN+rVV10": 0.26, "r²SCAN": 0.28, "PBEsol": 0.24, "LDA": 0.34, "HSE06": 0.19}, "e24_C_per_m2": {"r²SCAN+rVV10": 0.83, "r²SCAN": 0.84, "PBEsol": 0.86, "LDA": 0.98, "HSE06": 0.75}, "d33_pm_per_V": {"r²SCAN+rVV10": 0.4, "r²SCAN": 0.4, "PBEsol": 0.3, "LDA": 1.2, "HSE06": 0.6}, "d31_pm_per_V": {"r²SCAN+rVV10": 6.0, "r²SCAN": 5.9, "PBEsol": 4.8, "LDA": 16.3, "HSE06": 4.3}, "d32_pm_per_V": {"r²SCAN+rVV10": -4.8, "r²SCAN": -5.0, "PBEsol": -4.4, "LDA": -8.2, "HSE06": -4.2}, "d15_pm_per_V": {"r²SCAN+rVV10": 4.1, "r²SCAN": 6.2, "PBEsol": 4.2, "LDA": 5.3, "HSE06": 3.6}, "d24_pm_per_V": {"r²SCAN+rVV10": 12.0, "r²SCAN": 13.3, "PBEsol": 13.3, "LDA": 15.2, "HSE06": 10.9}, "d33f_pm_per_V": {"r²SCAN+rVV10": 0.27, "r²SCAN": 0.05, "PBEsol": -0.04, "LDA": 2.09, "HSE06": 0.13}, "C11_C22_C33_GPa": {"r²SCAN+rVV10": [297, 391, 402], "r²SCAN": [278, 383, 397], "PBEsol": [287, 370, 382], "LDA": [269, 396, 397], "HSE06": [280, 388, 399]}, "C23_C13_C12_GPa": {"r²SCAN+rVV10": [137, 101, 139], "r²SCAN": [133, 97, 133], "PBEsol": [131, 102, 133], "LDA": [142, 95, 144], "HSE06": [132, 92, 127]}, "C44_C55_C66_GPa": {"r²SCAN+rVV10": [73, 68, 92], "r²SCAN": [72, 63, 88], "PBEsol": [68, 64, 86], "LDA": [69, 68, 91], "HSE06": [74, 63, 87]}, "Hill_bulk_and_shear_moduli_GPa": {"r²SCAN+rVV10": [201, 91], "r²SCAN": [193, 86], "PBEsol": [194, 85], "LDA": [196, 88], "HSE06": [192, 89]}, "gap_eV": {"r²SCAN+rVV10": 4.38, "r²SCAN": 4.45, "PBEsol": 3.94, "LDA": 3.91, "HSE06": 5.6}, "lattice_constants_A": {"r²SCAN+rVV10": [5.2, 5.036, 5.084], "r²SCAN": [5.222, 5.046, 5.097], "PBEsol": [5.201, 5.035, 5.083], "LDA": [5.145, 4.996, 5.04], "HSE06": [5.219, 5.051, 5.099]}, "what_explains_them_in_r²SCAN+rVV10": {"volume_per_cation_site_A3": 33.28, "density_g_per_cm3": 9.942, "by_element": {"Na": {"coordination": 5.2, "bond_A": 2.299, "bader_charge_e": 0.88, "mean_born_charge_e": 1.13, "shift_against_O_pm_per_MV_per_cm": 1.39, "shift_against_O_pm_per_percent_of_strain": -0.14}, "Hf": {"coordination": 6.5, "bond_A": 2.12, "bader_charge_e": 2.72, "mean_born_charge_e": 5.12, "shift_against_O_pm_per_MV_per_cm": 1.22, "shift_against_O_pm_per_percent_of_strain": -0.18}, "O": {"coordination": 3.3, "bond_A": 2.125, "bader_charge_e": -1.37, "mean_born_charge_e": -2.55}}, "largest_shear_stress_that_the_held_shape_leaves_GPa": 0.8, "anions'_mean_polar_shift_A": 0.215, "vacancies'_and_guest_anions'_sites": [{"what": "anion vacancy", "bonded_sites": ["Hf", "Hf", "Na"], "nearest_dopant_A": 2.2, "nearest_vacancy_A": 3.0}, {"what": "anion vacancy", "bonded_sites": ["Hf", "Hf", "Na"], "nearest_dopant_A": 2.0, "nearest_vacancy_A": 5.1}, {"what": "anion vacancy", "bonded_sites": ["Hf", "Hf", "Na"], "nearest_dopant_A": 2.0, "nearest_vacancy_A": 3.0}], "effective_polar_frequency_per_cm": 273, "ions'_part_of_the_permittivity_33": {"linear": 25.6, "between fields of ±1 MV/cm": 26.8}, "with_the_ions_clamped": {"e33_C_per_m2": 0.45, "C33_GPa": 449}, "ions'_part_of_e33_C_per_m2": {"linear": -0.4, "between strains of ±0.5%": -0.4}}}, "tetragonal (P4₂/nmc)": {"mean_static_permittivity": {"r²SCAN+rVV10": 26.0, "r²SCAN": 27.9, "PBEsol": 27.3, "LDA": 26.0, "HSE06": 26.6}, "static_permittivity's_principal_values": {"r²SCAN+rVV10": [22.7, 23.6, 31.9], "r²SCAN": [23.6, 25.0, 35.1], "PBEsol": [23.8, 25.0, 33.0], "LDA": [22.8, 23.2, 32.1], "HSE06": [23.0, 24.2, 32.6]}, "mean_optical_permittivity": {"r²SCAN+rVV10": 4.56, "r²SCAN": 4.54, "PBEsol": 4.94, "LDA": 4.96, "HSE06": 4.26}, "Hill_bulk_and_shear_moduli_GPa": {"r²SCAN+rVV10": [210, 82]}, "gap_eV": {"r²SCAN+rVV10": 4.86, "r²SCAN": 4.88, "PBEsol": 4.3, "LDA": 4.27, "HSE06": 6.05}, "lattice_constants_A": {"r²SCAN+rVV10": [5.116, 5.085, 5.076], "r²SCAN": [5.132, 5.098, 5.09], "PBEsol": [5.115, 5.085, 5.075], "LDA": [5.066, 5.04, 5.03], "HSE06": [5.131, 5.099, 5.091]}, "share_of_Hf_and_Zr_with_eight_bonds_of_those_that_vacancies_allow": {"r²SCAN+rVV10": 0.32, "r²SCAN": 0.27, "PBEsol": 0.32, "LDA": 0.48, "HSE06": 0.27}, "what_explains_them_in_r²SCAN+rVV10": {"volume_per_cation_site_A3": 33.02, "density_g_per_cm3": 10.022, "by_element": {"Na": {"coordination": 6.3, "bond_A": 2.408, "bader_charge_e": 0.88, "mean_born_charge_e": 1.14, "shift_against_O_pm_per_MV_per_cm": 0.9}, "Hf": {"coordination": 6.6, "bond_A": 2.128, "bader_charge_e": 2.73, "mean_born_charge_e": 5.15, "shift_against_O_pm_per_MV_per_cm": 0.78}, "O": {"coordination": 3.4, "bond_A": 2.137, "bader_charge_e": -1.37, "mean_born_charge_e": -2.57}}, "largest_shear_stress_that_the_held_shape_leaves_GPa": 0.8, "anions'_mean_tetragonal_shift_along_a_b_c_A": [0.17, 0.07, 0.06], "vacancies'_and_guest_anions'_sites": [{"what": "anion vacancy", "bonded_sites": ["Hf", "Hf", "Hf", "Na"], "nearest_dopant_A": 2.1, "nearest_vacancy_A": 3.3}, {"what": "anion vacancy", "bonded_sites": ["Hf", "Hf", "Hf", "Na"], "nearest_dopant_A": 2.1, "nearest_vacancy_A": 3.2}, {"what": "anion vacancy", "bonded_sites": ["Hf", "Hf", "Hf", "Na"], "nearest_dopant_A": 2.1, "nearest_vacancy_A": 3.2}], "effective_polar_frequency_per_cm": 262, "ions'_part_of_the_permittivity_33": {"linear": 19.8, "between fields of ±1 MV/cm": 19.9}}}, "monoclinic (P2₁/c)": {"mean_static_permittivity": {"r²SCAN+rVV10": 16.4, "r²SCAN": 16.8, "PBEsol": 17.4, "LDA": 16.5, "HSE06": 16.3}, "static_permittivity's_principal_values": {"r²SCAN+rVV10": [14.2, 17.2, 17.9], "r²SCAN": [14.6, 17.7, 18.3], "PBEsol": [15.0, 18.3, 18.9], "LDA": [14.1, 17.3, 18.1], "HSE06": [14.4, 17.0, 17.5]}, "mean_optical_permittivity": {"r²SCAN+rVV10": 4.39, "r²SCAN": 4.36, "PBEsol": 4.74, "LDA": 4.77, "HSE06": 4.09}, "Hill_bulk_and_shear_moduli_GPa": {"r²SCAN+rVV10": [197, 92]}, "gap_eV": {"r²SCAN+rVV10": 4.08, "r²SCAN": 4.16, "PBEsol": 3.67, "LDA": 3.61, "HSE06": 5.28}, "lattice_constants_A": {"r²SCAN+rVV10": [5.287, 5.108, 5.171], "r²SCAN": [5.309, 5.126, 5.178], "PBEsol": [5.291, 5.11, 5.172], "LDA": [5.24, 5.064, 5.132], "HSE06": [5.313, 5.137, 5.176]}, "what_explains_them_in_r²SCAN+rVV10": {"angles_deg": [90.0, 90.0, 99.2], "volume_per_cation_site_A3": 34.47, "density_g_per_cm3": 9.601, "by_element": {"Na": {"coordination": 5.2, "bond_A": 2.257, "bader_charge_e": 0.87, "mean_born_charge_e": 1.11, "shift_against_O_pm_per_MV_per_cm": 0.5}, "Hf": {"coordination": 6.5, "bond_A": 2.115, "bader_charge_e": 2.71, "mean_born_charge_e": 5.04, "shift_against_O_pm_per_MV_per_cm": 0.5}, "O": {"coordination": 3.4, "bond_A": 2.121, "bader_charge_e": -1.36, "mean_born_charge_e": -2.51}}, "largest_shear_stress_that_the_held_shape_leaves_GPa": 0.4, "vacancies'_and_guest_anions'_sites": [{"what": "anion vacancy", "bonded_sites": ["Hf", "Hf", "Na"], "nearest_dopant_A": 2.1, "nearest_vacancy_A": 4.7}, {"what": "anion vacancy", "bonded_sites": ["Hf", "Hf", "Na"], "nearest_dopant_A": 2.0, "nearest_vacancy_A": 2.8}, {"what": "anion vacancy", "bonded_sites": ["Hf", "Hf", "Na"], "nearest_dopant_A": 2.1, "nearest_vacancy_A": 2.8}], "effective_polar_frequency_per_cm": 342, "ions'_part_of_the_permittivity_33": {"linear": 12.7, "between fields of ±1 MV/cm": 12.8}}}}, "changes": {"from": "HfO2, stress-free", "the polar phase's mean static permittivity": {"r²SCAN+rVV10": 3.2, "r²SCAN": 2.6, "PBEsol": 2.7, "LDA": 6.4, "HSE06": 2.8, "methods_agree_on_the_sign": "yes"}, "the polar phase's e33, in C/m²": {"r²SCAN+rVV10": 1.46, "r²SCAN": 1.2, "PBEsol": 1.28, "LDA": 2.21, "HSE06": 1.3, "methods_agree_on_the_sign": "yes"}, "the polar phase's d33 with its plane clamped, in pm/V": {"r²SCAN+rVV10": 3.69, "r²SCAN": 3.15, "PBEsol": 3.38, "LDA": 5.73, "HSE06": 3.24, "methods_agree_on_the_sign": "yes"}, "the tetragonal phase's mean static permittivity": {"r²SCAN+rVV10": -53.6, "r²SCAN": -94.2, "PBEsol": -58.1, "LDA": -30.2, "HSE06": -54.7, "methods_agree_on_the_sign": "yes"}, "the monoclinic phase's mean static permittivity": {"r²SCAN+rVV10": -0.9, "r²SCAN": -0.8, "PBEsol": -0.8, "LDA": -1.0, "HSE06": -0.7, "methods_agree_on_the_sign": "yes"}}, "r²SCAN+rVV10_structure_of_the_polar_phase": {"cell_A": [[10.4, 0.0, 0.0], [0.0, 10.072, 0.0], [0.0, 0.0, 10.168]], "fractional_positions": {"Na": "0.9941 0.9971 0.0037; 0.7620 0.4929 0.7410", "Hf": "0.9826 0.9868 0.5132; 0.0141 0.7574 0.7577; 0.0183 0.7595 0.2485; 0.9816 0.4908 0.9922; 0.9835 0.4987 0.4944; 0.0221 0.2756 0.7381; 0.9944 0.2573 0.2573; 0.7458 0.9745 0.7468; 0.7706 0.9954 0.2569; 0.7479 0.7703 0.0147; 0.7330 0.7534 0.4943; 0.7660 0.4967 0.2503; 0.7406 0.2554 0.0075; 0.7417 0.2568 0.5109; 0.4885 0.9918 0.9966; 0.4819 0.9952 0.4976; 0.4932 0.7565 0.7351; 0.5137 0.7563 0.2475; 0.4940 0.4895 0.0046; 0.4879 0.4846 0.5021; 0.5223 0.2594 0.7522; 0.5192 0.2587 0.2551; 0.2544 0.9925 0.7571; 0.2640 0.9879 0.2513; 0.2341 0.7583 0.9994; 0.2297 0.7573 0.5006; 0.2718 0.4935 0.7481; 0.2633 0.4883 0.2445; 0.2501 0.2591 0.9889; 0.2332 0.2526 0.4918", "O": "0.8578 0.8688 0.8726; 0.8764 0.8493 0.6281; 0.8672 0.8612 0.3817; 0.8779 0.8505 0.1378; 0.9266 0.5997 0.8338; 0.8191 0.5906 0.5415; 0.9358 0.5903 0.3122; 0.8147 0.5918 0.0662; 0.8906 0.3100 0.8837; 0.8941 0.3572 0.6131; 0.8606 0.3566 0.3715; 0.8859 0.3717 0.1273; 0.8377 0.1021 0.6220; 0.9190 0.1028 0.3616; 0.8518 0.1241 0.1188; 0.6099 0.8518 0.8707; 0.6240 0.8833 0.6226; 0.6113 0.8935 0.3725; 0.6390 0.9047 0.1209; 0.5735 0.6493 0.5798; 0.6825 0.6658 0.3141; 0.5742 0.6595 0.0701; 0.6184 0.3768 0.8850; 0.6285 0.3784 0.6204; 0.6183 0.3955 0.3758; 0.6372 0.3912 0.1301; 0.6789 0.1256 0.8567; 0.5840 0.1367 0.5958; 0.6735 0.1523 0.3433; 0.5716 0.1523 0.0878; 0.3630 0.8590 0.8713; 0.3741 0.8619 0.6211; 0.3645 0.8527 0.3728; 0.3910 0.8586 0.1197; 0.4509 0.5865 0.8239; 0.3278 0.5989 0.5794; 0.4322 0.5876 0.3188; 0.3204 0.5861 0.0702; 0.3715 0.3591 0.8720; 0.3862 0.3515 0.6245; 0.3632 0.3576 0.3730; 0.3887 0.3533 0.1237; 0.4196 0.0996 0.8315; 0.3196 0.0947 0.5770; 0.4229 0.0978 0.3308; 0.3104 0.0891 0.0729; 0.1193 0.8840 0.8740; 0.1298 0.8944 0.6280; 0.1138 0.8929 0.3803; 0.1436 0.8798 0.1340; 0.1891 0.6569 0.8207; 0.0692 0.6582 0.5790; 0.1829 0.6511 0.3305; 0.0759 0.6431 0.0794; 0.1263 0.4024 0.8670; 0.1420 0.3952 0.6188; 0.1103 0.3895 0.3675; 0.1307 0.3509 0.1164; 0.1507 0.1471 0.8453; 0.0786 0.1532 0.5817; 0.1673 0.1514 0.3143"}}, "notes_on_the_results": {"doubts": ["In LDA and HSE06 the polar cell lies 25% of the way from the pure phase to the tetragonal phase, so its piezoelectric constants can be far from an undistorted one's.", "The methods disagree widely on the polar phase's e33, in C/m²: from -0.07 to 0.74.", "In every method the tetragonal cell has distorted with the cell's own period, and only 27 to 48% of the Hf and Zr that could have eight bonds keep them. That can halve its permittivity."]}, "run_times": ["one phase's search with PET-MAD, and its r²SCAN+rVV10 relaxations in our DFT code, 6 runs (93 atoms): 680 to 6,136 s each on 8 vCPUs (AMD EPYC, Intel Xeon).", "r²SCAN+rVV10 relaxations and responses to fields and strains, for 3 phases, in our DFT code (93 atoms): 3,296 s on 16 vCPUs (AMD EPYC).", "the phases relaxed again in r²SCAN, in our DFT code, with steps from PET-MAD (93 atoms): 194 s on 8 vCPUs (AMD EPYC).", "r²SCAN relaxations and responses to fields and strains, for 3 phases, in our DFT code (93 atoms): 2,990 s on 16 vCPUs (Intel Xeon).", "the phases relaxed again in PBEsol, in our DFT code, with steps from PET-MAD (93 atoms): 185 s on 8 vCPUs (Intel Xeon).", "PBEsol relaxations and responses to fields and strains, for 3 phases, in our DFT code (93 atoms): 2,469 s on 16 vCPUs (Intel Xeon).", "the phases relaxed again in LDA, in our DFT code, with steps from PET-MAD (93 atoms): 230 s on 8 vCPUs (Intel Xeon).", "LDA relaxations and responses to fields and strains, for 3 phases, in our DFT code (93 atoms): 1,622 s on 16 vCPUs (AMD EPYC).", "HSE06 relaxations and responses to fields and strains, for 3 phases, in our DFT code (93 atoms): 521 s on one H100."]}